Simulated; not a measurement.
{"compound": "Fe(C8H13O3)3", "formula": "C24H39FeO9", "g_per_mol": 527.4, "ligands_with_charges_guessed_from_their_bond_lengths": {"C8H13O3": "CC([O-])=CC(=O)OC(C)(C)C, bound by 2 O"}, "crystal": "The start is a measured structure (at 173 K, Urs et al., 2000, doi:10.1107/S010827010001249X; COD 2011456). As it's used here, it's in P2_1/c and is made of molecules, with 4 C24H39FeO9 in a primitive cell.", "method": "Plane-wave PAW DFT in VASP 6.6.1, at 520 eV, without spin–orbit coupling. rev-vdW-DF2 relaxed the crystal, with its cell and in its starting symmetry unless a mode at Γ proved clearly unstable, and the free molecule. r²SCAN-D4, r²SCAN+rVV10 and, in all but the dearest crystals, PBE0-D4 are single points on those structures. The compound is taken to stay this crystal and to evaporate whole: melting, other crystal forms, the loss of a ligand and decomposition weren't calculated, so a value doesn't show that it can be sublimed. Each molecule is in a cube that keeps it over 9 Å from its images, with a dipole correction. The crystal's k-mesh is 2×1×1 for its energies, in a primitive cell of 9.5×15.9×17.8 Å, and repeats over at least 10.5 Å for its relaxation. PBE0's exact exchange is cut off at 7 Å in both phases. No larger or smaller molecule was tried in the vapour. Its vibrations weren't calculated, so it has no vapour pressure, and the crystal's stability is untested.", "known_errors": ["In a check against measurements, rev-vdW-DF2 met our marks for enthalpies and temperatures, but missed our mark for changes between like compounds. They're mostly halides, carbonyls, cyclopentadienyls and β-diketonates, with no amide or alkoxide. Some vibrations, single points and gases' shapes were redone after its first scores.", "On 69 measured crystals the enthalpy's mean error was 13% in rev-vdW-DF2, 13% in r²SCAN-D4, 19% in r²SCAN+rVV10 and 11% in PBE0-D4, with biases of +8%, +3%, +17% and +3%. Part of that is the measurements', as two of one compound differ by 13% on average, in the 39 that have several. In rev-vdW-DF2 the change between 92 like pairs was off by 14 kJ/mol (81% of its mean size), with the right sign in 40 of the 53 changes of 10 kJ/mol or more.", "On 29, the kelvins at which a measured pressure is reached were off by 8%, 12%, 8% and 12%, in that order of methods, and the pressures by a mean 1.0, 1.6, 1.0 and 1.7 powers of ten. For the 16 metal-organics, hypothetical packings included, log10 of the calculated pressure over the measured one averaged +1.2, +1.9, +0.1 and +2.4, and 9 M(acac)3's entropies of sublimation were 12 to 20% too high, which r²SCAN+rVV10's high enthalpies offset.", "Hypothetical packings were off by 24% in 25 enthalpies and 15% in 6 temperatures, in rev-vdW-DF2. The worst temperature, ZrBr4's, was off by -44%.", "A second DFT program, our DFT code, repeated 44 early crystals' static energies on the same structures. It differed by a mean 1.5% in r²SCAN+rVV10, but was always lower in rev-vdW-DF2: by 4 to 7% for compounds with carbon, and by up to 18% for halides.", "In small crystals, 680 eV (six tested) or finer grids (five) moved the static energies by 0.6% at most. Another 3 Å on the least vacuum and the mesh's least repeat (eleven) moved them by up to 0.3%, or 2% in SbI3. A larger cell for the vibrations moved six crystals' entropies by up to 1.6%, and their lowest optical modes by up to 7%, but in 39 whose first cell had forces of over 0.04 eV/Å it moved the entropy by up to 6%, and in 17 of those a low mode by 10 to 58%. ", "For a random 30 early molecules of over 35 atoms, a longer search of the gas's shapes, from another seed, gained at most 0.6 kJ/mol (0.3% of the static energy). "], "spin": {"net_unpaired_electrons": "5", "about": "The lowest that was found in r²SCAN, for the molecule in its starting shape. It's held in both phases, with the crystal's molecules parallel.", "others_in_kJ_per_mol_above_it": {"3": 97, "1": 101}}, "sublimation": [{"change": "Fe(C8H13O3)3, crystal → Fe(C8H13O3)3, gas", "static_energy_kJ_per_mol": {"rev-vdW-DF2": 162.3, "r²SCAN-D4": 144.2, "r²SCAN+rVV10": 168.7, "PBE0-D4": 137.7, "range": "31.0 kJ/mol, 20% of their mean size"}, "enthalpy_at_298_K_kJ_per_mol_guessed_as_2RT_less": {"rev-vdW-DF2": 157.3, "r²SCAN-D4": 139.3, "r²SCAN+rVV10": 163.8, "PBE0-D4": 132.7, "range": "31.1 kJ/mol, 21% of their mean size"}}], "parts_of_the_first_static_energy_kJ_per_mol": {"parting_the_rigid_molecules_in_rev-vdW-DF2": 173.9, "their_relaxing_in_the_gas_in_rev-vdW-DF2": -11.6, "the_D4_term_of_r²SCAN-D4": 102.1, "the_D4_term_of_PBE0-D4": 163.6}, "in_rev-vdW-DF2": {"mean_bonds_Å": {"measured": {"Fe–O": 1.993}, "relaxed_crystal": {"Fe–O": 2.022}, "gas": {"Fe–O": 2.024}}, "crystal": {"density_g_per_cm3": 1.334, "short_contacts_between_molecules_Å": {"C···H": 2.61, "H···H": 2.05, "O···H": 2.51}, "space_group": "P2_1/c", "hall_symbol": "-P 2ybc", "cell_Å_and_degrees": [9.487, 15.914, 18.325, 90.0, 108.327, 90.0], "fractional_sites": "Fe 0.9236 0.2618 0.1350; O 0.2127 0.3197 0.0037; O 0.1528 0.0312 0.2029; O 0.1617 0.4099 0.3299; O 0.0931 0.2716 0.0851; O 0.0458 0.1603 0.1896; O 0.0660 0.3389 0.2175; O 0.8275 0.3568 0.0708; O 0.8145 0.1816 0.0542; O 0.8053 0.2555 0.2057; C 0.0960 0.3199 0.0309; C 0.0560 0.0888 0.1615; C 0.0637 0.3550 0.2847; C 0.9831 0.3785 0.9925; C 0.9694 0.0603 0.0873; C 0.9631 0.3194 0.3198; C 0.8564 0.3925 0.0133; C 0.8528 0.1066 0.0394; C 0.8415 0.2716 0.2790; C 0.7390 0.4522 0.9669; C 0.7565 0.0696 0.9648; C 0.7384 0.2353 0.3188; C 0.4162 0.2846 0.1228; C 0.3028 0.1731 0.0227; C 0.4484 0.2927 0.9925; C 0.1643 0.0701 0.3358; C 0.3564 0.1235 0.2761; C 0.3411 0.9704 0.3055; C 0.3654 0.5035 0.3725; C 0.2435 0.4877 0.2315; C 0.3928 0.3668 0.3094; C 0.3457 0.2654 0.0375; C 0.2536 0.0515 0.2815; C 0.2914 0.4414 0.3084; H 0.9991 0.4141 0.9449; H 0.9872 0.9963 0.0713; H 0.9814 0.3325 0.3804; H 0.6439 0.4152 0.9310; H 0.7801 0.4926 0.9294; H 0.6983 0.4916 0.0054; H 0.6393 0.0807 0.9597; H 0.7761 0.0020 0.9604; H 0.7775 0.1015 0.9157; H 0.6246 0.2583 0.2906; H 0.7727 0.2506 0.3804; H 0.7355 0.1665 0.3120; H 0.4255 0.3531 0.1321; H 0.5293 0.2582 0.1425; H 0.3505 0.2582 0.1570; H 0.2272 0.1533 0.0543; H 0.4048 0.1349 0.0424; H 0.2498 0.1613 0.9609; H 0.3928 0.2845 0.9304; H 0.5513 0.2551 0.0100; H 0.4796 0.3592 0.0039; H 0.0974 0.1275 0.3198; H 0.2415 0.0791 0.3943; H 0.0923 0.0162 0.3372; H 0.4093 0.1098 0.2317; H 0.4448 0.1304 0.3316; H 0.2960 0.1831 0.2621; H 0.4236 0.9788 0.3628; H 0.4003 0.9542 0.2645; H 0.2683 0.9179 0.3090; H 0.3873 0.4741 0.4294; H 0.2954 0.5594 0.3692; H 0.4719 0.5239 0.3661; H 0.1971 0.4450 0.1829; H 0.1608 0.5363 0.2315; H 0.3418 0.5195 0.2244; H 0.4226 0.3347 0.3654; H 0.4961 0.3890 0.3006; H 0.3392 0.3220 0.2636"}, "gas": {"Fe(C8H13O3)3": {"search": "The learned potential OrbMol-v2 relaxed 40 shaken starts, with any groups turned, and no other isomer tried. DFT relaxed the shape that it has in the crystal's start, and the potential's lowest. The second ended lower, by 1.2 kJ/mol.", "ligand_atoms_at_bonding_distance": "Fe has 6 O", "dipole_D_in_r²SCAN": 3.34, "structure_Å": "Fe 0.936 0.848 -0.699; O 1.680 -1.193 2.980; O -0.849 -2.710 -2.249; O -2.881 2.045 0.801; O 1.268 -0.523 0.847; O -0.321 -0.653 -1.439; O -0.743 1.361 0.439; O 2.015 2.101 0.343; O 2.357 0.005 -1.742; O 0.246 2.080 -2.050; C 1.646 -0.241 2.017; C 0.053 -1.747 -1.944; C -1.798 1.898 0.001; C 2.083 1.036 2.471; C 1.392 -2.106 -2.267; C -1.991 2.415 -1.311; C 2.265 2.115 1.615; C 2.452 -1.214 -2.174; C -0.965 2.499 -2.244; C 2.804 3.419 2.141; C 3.834 -1.629 -2.605; C -1.212 3.128 -3.590; C 1.619 -3.284 4.033; C -0.061 -2.784 2.233; C 2.382 -3.147 1.642; C -2.745 -1.317 -3.001; C -2.682 -2.266 -0.647; C -2.889 -3.797 -2.626; C -4.239 2.088 2.708; C -1.777 2.525 2.957; C -2.619 0.191 2.418; C 1.391 -2.618 2.678; C -2.310 -2.482 -2.112; C -2.841 1.692 2.242; H 2.356 1.131 3.520; H 1.561 -3.100 -2.678; H -2.970 2.828 -1.550; H 3.714 3.690 1.584; H 3.032 3.373 3.214; H 2.066 4.215 1.958; H 4.200 -0.935 -3.377; H 3.859 -2.655 -2.993; H 4.520 -1.546 -1.746; H -1.009 2.385 -4.378; H -0.506 3.959 -3.740; H -2.241 3.497 -3.695; H 2.656 -3.134 4.367; H 1.426 -4.364 3.955; H 0.943 -2.860 4.789; H -0.743 -2.348 2.980; H -0.289 -3.859 2.148; H -0.239 -2.307 1.263; H 2.200 -2.717 0.649; H 2.280 -4.242 1.575; H 3.413 -2.919 1.953; H -2.381 -0.356 -2.618; H -3.845 -1.285 -3.038; H -2.373 -1.463 -4.027; H -2.310 -3.099 -0.030; H -3.779 -2.236 -0.555; H -2.269 -1.325 -0.264; H -3.987 -3.769 -2.572; H -2.528 -4.641 -2.019; H -2.593 -3.968 -3.672; H -5.004 1.528 2.152; H -4.409 3.163 2.550; H -4.352 1.868 3.780; H -0.762 2.219 2.673; H -1.912 3.593 2.725; H -1.890 2.395 4.045; H -2.729 -0.066 3.484; H -1.619 -0.108 2.084; H -3.373 -0.376 1.850"}}}, "run_times": ["r²SCAN single point on a molecule, to choose its spin, in VASP, 3 runs (73 atoms): 210 to 365 s each on 32 vCPUs (AMD EPYC, Intel Xeon).", "rev-vdW-DF2 relaxation of a crystal and its cell in VASP, 2 runs (292 atoms): 2,925 to 11,196 s each on 32 vCPUs (AMD EPYC).", "single points on a crystal, up to r²SCAN+rVV10, in VASP (292 atoms): 2,224 s on 32 vCPUs (Intel Xeon).", "single points on a crystal, up to PBE0, in VASP (292 atoms): 17,629 s on 32 vCPUs (AMD EPYC).", "rev-vdW-DF2 single point on a molecule in its crystal's shape, in VASP (73 atoms): 2,063 s on 32 vCPUs (AMD EPYC).", "a search of a molecule's shapes, with the learned potential OrbMol-v2 (73 atoms): 294 s on 8 vCPUs (Intel Xeon).", "rev-vdW-DF2 relaxation of a molecule in VASP, 2 runs (73 atoms): 1,540 to 12,493 s each on 32 vCPUs (AMD EPYC, Intel Xeon).", "single points on a molecule, up to r²SCAN+rVV10, in VASP (73 atoms): 2,876 s on 32 vCPUs (Intel Xeon).", "single points on a molecule, up to PBE0, in VASP (73 atoms): 3,871 s on 32 vCPUs (AMD EPYC)."]}